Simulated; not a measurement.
{"formula": "IrSbP", "space_group": "P2_1/c", "property": "point defect", "of": {"defect": "Si on P's site"}, "method": {"name": "HSE06 supercell at one k-point, with the atoms held where r²SCAN left them after a search in PBEsol, and corrected for its size", "program": "VASP 6.6.1, with our DFT code for the band gap and the permittivities, and pydefect 0.10.1 for the correction"}, "notes": ["Charges from +1 to −1 were calculated, in a supercell of 72 atoms whose images lie 11.7 Å apart. There, at one mean-value k-point, away from Γ, VASP relaxed eight defect structures with PBEsol, and then, with r²SCAN, the best at each charge that the defect held. A relaxation stops, often at its first step in the second functional, once it is predicted to gain under 4 meV more in the first or 8 meV in the second, and that gain is counted. One that runs out of steps may have up to 50 meV left. The size correction (after Kumagai and Oba) uses a static permittivity of 24 to 25 by axis.", "This method can miss carriers that trap themselves on low-spin Co in its oxides, so it may miss one on Ir here, and a shallow level may in truth be deep.", "Only the nearest neighbours are listed, so longer bonds may be left out.", "A shallow level's depth isn't the hybrid's own, since the model takes its mass and permittivity from the study in r²SCAN."], "caution": "Some of these results are doubtful; see the notes after them.", "values": {"host_band_gap_eV": 1.46, "stable_charges": [0, -1], "transition_levels": [{"charges": "0/-1", "above_valence_band_eV": 0.01, "below_conduction_band_eV": 1.45, "kind": "shallow acceptor"}]}, "structure": {"cell": {"a": 6.246, "b": 6.19, "c": 6.265, "beta": 112.44}, "sites": [["Ir", "4e", 0.2058, 0.0168, 0.2018], ["Sb", "4e", 0.3434, 0.623, 0.1372], ["P", "4e", 0.1487, 0.136, 0.8254]], "relaxed_in": "r²SCAN", "starting_structure": "a calculated one from the Alexandria database"}, "ground_state": {"method": "r²SCAN", "program": "our DFT code", "energy_above_hull_meV_per_atom": 0, "magnetic_order": "none"}, "notes_on_the_results": {"notes": ["VASP then ran HSE06 on two of the defect's structures and on the perfect cell, with the atoms held. Those are the states that were stable in r²SCAN or might become so, and the hybrid hasn't tested any other charge. The valence-band top is the perfect cell's highest level, moved by r²SCAN's step from its k-point to the true top, and the gap of 1.5 eV is HSE06's by our DFT code. These values leave out spin–orbit coupling, which narrows the ground state's gap by 0.05 eV.", "As the Fermi level rises through the gap, the defect's charge goes from 0 to −1. (0/−1) is shallow: no deeper state of its hole was found, and a hydrogen-like model with a calculated band mass of 0.56 free-electron masses binds it by roughly 0.012 eV. No positive state was found to be stable in the gap.", "Counting from the valence-band top, the study from r²SCAN's energies, in the same gap, has (0/−1) shallow, about 0.012 eV from the valence-band top by a hydrogen-like model.", "At a charge of −1, it has 3 Ir at 2.38 to 2.41 Å and 1 Sb at 2.58 Å, where P had 3 Ir at 2.36 Å and 1 Sb at 2.56 Å.", "In HSE06 some of the charge is in a band at a charge of 0, so that state is left out.", "These further numbers aren't settled. A state at a charge of 0 isn't counted, since some of the charge is in a band. If it is counted, then by HSE06's own states, at 0 and −1, (0/−1) lies 0.21 eV above the valence-band top. The energy of so spread a hole depends on the cell. At its one k-point, the perfect crystal's highest filled level lies 0.03 eV below the valence-band top, and the hole gains up to 0.10 eV by exchange with itself.", "The remaining notes are on the crystal's structure and ground state.", "Without spin–orbit coupling, a narrow gap in r²SCAN of a compound of Sb, Te, Hg or Tl can be too wide as well as too narrow."], "on_the_method": {"known_error": "Only two deep acceptors' levels were checked, which were 0.06 and 0.13 eV deeper than measured."}}, "run_times": {"this_property": ["Our DFT code, r²SCAN single point (12 atoms, 48 k-points): 11 s on 4 vCPUs (Intel Xeon).", "Our DFT code, HSE06 single point with band energies (12 atoms, 72 k-points, bands at 7 k-points): 3.3 min on 16 vCPUs (AMD EPYC).", "Our DFT code, r²SCAN single point with band energies (12 atoms, 96 k-points, bands at 4 k-points): 18 s on 4 vCPUs (AMD EPYC).", "Our DFT code, r²SCAN DFPT Γ-point phonons, permittivity and Born charges with their ground state (12 atoms, 5×5×5 k-mesh, further k-points of its own for the field's response): 1.9 min on 16 vCPUs (AMD EPYC).", "pydefect, finite-size charge corrections, 8 runs: 2 to 3 s each on 4 vCPUs (AMD EPYC), summing to 17 s.", "Its runs, timed or not, include those on the perfect crystal, and the semilocal search for the defect's structures."]}}